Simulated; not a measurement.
{"formula": "Sr4PtN", "space_group": "C2/c", "property": "plasma frequency and Fermi velocity", "method": {"name": "r²SCAN", "program": "The DFT code and BoltzTraP2 26.3.1", "known_error": "In our tests on 28 metals, its plasma frequencies missed the measured ones by 13% in the median and were mostly too high, most of all in the magnets Fe and FeSn, at 1.7 and 2.6 times the measured."}, "notes": ["BoltzTraP2 interpolated the bands from 173 irreducible k-points. The sums over the Fermi surface are at 300 K, without spin–orbit coupling. The plasma frequency is Drude's, unscreened. All electrons are taken to have one mean free path λ, which isn't calculated. Correlations that make electrons heavier are left out."], "values": {"plasma_frequency_eV": 2.13, "rms_fermi_velocity_1e5_m_per_s": 3.27, "resistivity_times_mean_free_path_1e-16_ohm_m2": 38.0, "lowest_plasma_frequency_eV": 1.27, "highest_plasma_frequency_eV": 2.86, "resistivity_times_mean_free_path_along_best_axis_1e-16_ohm_m2": 23.7, "resistivity_times_mean_free_path_along_worst_axis_1e-16_ohm_m2": 85.4}, "structure": {"cell": {"a": 8.947, "b": 15.007, "c": 6.751, "beta": 126.89}, "sites": [["Sr", "8f", 0.1425, 0.1975, 0.1482], ["Sr", "8f", 0.2402, 0.0343, 0.7125], ["Pt", "4e", 0, 0.6283, 0.25], ["N", "4e", 0, 0.0728, 0.25]], "relaxed_in": "r²SCAN", "starting_structure": "a calculated one from the Alexandria database"}, "ground_state": {"method": "r²SCAN", "program": "dft", "energy_above_hull_meV_per_atom": 108, "magnetic_order": "none"}, "notes_on_the_results": {"notes": ["The plasma frequency is 2.86 eV along c, 1.96 normal to the bc plane and 1.27 along b, with a root mean square of 2.13. On their own k-mesh, these sums have 0.49 states per eV and atom at the Fermi level.", "The resistivity times λ is 23.7 × 10⁻¹⁶ Ω m² along c, 40.0 normal to the bc plane and 85.4 along b, with a harmonic mean of 38.0."]}, "run_times": {"this_property": ["r²SCAN single point with band energies, 3 runs (12 atoms, 150 k-points): from 13 s (bands at 64 k-points) to 23 s (bands at 320 k-points) on 16 vCPUs, summing to 51 s.", "BoltzTraP2, band interpolation and Boltzmann transport, 2 runs (12 atoms): 3 s (5 bands, 64 irreducible k-points) and 3 s (6 bands, 173 irreducible k-points) on 4 vCPUs (AMD EPYC).", "Together these used 14 vCPU-minutes."]}}